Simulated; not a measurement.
{"formula": "Zn4BeS5", "space_group": "I-4m2", "property": "point defect", "of": {"defect": "S vacancy", "site": ["S", "2c", 0, 0.5, 0.25]}, "method": {"name": "r²SCAN supercell at one k-point, searched from several starting structures in PBEsol, corrected for its size, and set against HSE06's band edges", "program": "VASP 6.6.1, with our DFT code for the band edges and the permittivity, and pydefect 0.10.1 for the correction", "known_error": "Seven anion vacancies' levels were 0.6 eV from measured ones on average; formation energies were 0.5 eV off for Schottky and Frenkel pairs, nearly all in halides, and a like calculation of neutral oxygen vacancies was 0.8 eV off."}, "notes": ["The remaining notes are on the crystal's structure and ground state.", "The gap in r²SCAN is typically 20 to 30% too narrow, by our tests."], "caution": "Some of these results are doubtful; see the notes after them.", "structure": {"cell": {"a": 3.726, "c": 26.625}, "sites": [["Zn", "4e", 0, 0, 0.1981], ["Zn", "4e", 0, 0, 0.4057], ["Be", "2a", 0, 0, 0], ["S", "2c", 0, 0.5, 0.25], ["S", "4f", 0, 0.5, 0.042], ["S", "4f", 0, 0.5, 0.6462]], "relaxed_in": "r²SCAN", "starting_structure": "a calculated one, made by putting other elements into a structure from the Materials Project or the Crystallography Open Database and relaxing it with the learned potential PET-OMat"}, "values": {"host_band_gap_eV": 3.75, "stable_charges": [2, 0, -1, -2], "transition_levels": [{"charges": "+2/0", "above_valence_band_eV": 1.49, "below_conduction_band_eV": 2.27}, {"charges": "0/-1", "above_valence_band_eV": 2.86, "below_conduction_band_eV": 0.89}, {"charges": "-1/-2", "above_valence_band_eV": 3.07, "below_conduction_band_eV": 0.69}], "formation_energy_with_fermi_level_at_valence_band_top_eV": {"+2": -1.04, "+1": 0.82, "0": 1.93, "-1": 4.79, "-2": 7.86, "-3": 12.35}, "formation_energy_with_fermi_level_in_mid_gap_eV": 1.93, "growth_for_these_energies": {"favours_the_defect": "most", "chemical_potentials_from_elements_at_0_K_eV": {"S": -1.96}, "in_equilibrium_with": ["the phases into which the crystal would decompose, in its place", "elemental Zn", "solid ZnS from the Materials Project"]}, "opposite_growth": {"chemical_potentials_from_elements_at_0_K_eV": {"S": 0.0}, "in_equilibrium_with": ["the phases into which the crystal would decompose, in its place", "elemental S"], "adds_to_formation_energy_eV": 1.96}, "unpaired_electrons": {"+2": 0, "0": 0, "-1": 1, "-2": 0}, "capture_of_a_carrier": {"charge_before": 2, "captures": "electron", "zero_phonon_line_eV": 1.89, "relaxation_energy_eV": 0.92, "mean_phonon_energy_meV": 16, "huang_rhys_factor": 56.9, "classical_barrier_to_nonradiative_capture_eV": 0.25, "emission_peak_if_radiative_eV": 0.97, "emission_width_at_300_K_eV": 0.52}}, "ground_state": {"method": "r²SCAN", "program": "our DFT code", "energy_above_hull_meV_per_atom": 22, "magnetic_order": "none"}, "notes_on_the_results": {"notes": ["Charges from +2 to −4 were calculated, in a supercell of 90 atoms whose images lie 11.2 Å apart. There, at one mean-value k-point, away from Γ, VASP relaxed 21 defect structures with PBEsol, and then, with r²SCAN, the best at each charge that the defect held. A relaxation stops, often at its first step in the second functional, once it is predicted to gain under 4 meV more in the first or 8 meV in the second, and that gain is counted. One that runs out of steps may have up to 50 meV left. The size correction (after Kumagai and Oba) uses a static permittivity of 8.2 to 8.5 by axis. Of three sites it is on the one that is lowest at a charge of +2, by 0.04 and 0.07 eV in PBEsol. Its other charges were started only there, and on another site its levels may differ.", "Aligned by the mean electrostatic potential, HSE06's valence-band top lies 0.47 eV below r²SCAN's, and its conduction-band bottom 0.18 eV above r²SCAN's, whose gap is 3.11 eV with the supercell's settings. Unless it is said below, a deep level stays put while those edges move, so its depth changes by that edge's shift.", "The level (+2/0) takes more than one electron at once (negative U), and there the charge +1 lies 0.38 eV higher.", "At a charge of +2, its 4 nearest Zn (at first 2.32 Å away) move about 0.55 Å outwards. At a charge of 0, its 4 nearest Zn (at first 2.32 Å away) move about 0.35 Å inwards. At a charge of −1, with one unpaired electron and 59% of the atoms' spin on four Zn, its 4 nearest Zn (at first 2.32 Å away) move about 0.45 Å inwards. At a charge of −2, its 4 nearest Zn (at first 2.32 Å away) move about 0.45 Å inwards.", "These energies put the crystal 22 meV per atom above its competing phases of other formulas, which is within the functional's error, so it is taken as level with them, which narrows the chemical potentials' range or fixes them.", "At a charge of +2 the defect can capture an electron from the conduction-band bottom, which frees 1.89 eV. The atoms then move, by 7.2 amu^½ Å in mass-weighted distance, and give 0.92 eV to phonons, so the emission peaks at 0.97 eV. Of that relaxation, 0.09 eV is the correction for the cell's size, mostly for the ions' polarisation beyond it. The motion and its forces are only those within the cell. By the forces that set off that motion, the phonons' mean energy is 16 meV, and so the Huang–Rhys factor is 57. That makes the band 0.29 eV wide at half its height in the cold, and 0.52 eV at 300 K. The two states' parabolas cross 0.25 eV up, which is the classical barrier to capture without light. Any error in HSE06's gap passes into these energies. This capture is at the level (+2/+1), 1.87 eV above the valence-band top and 1.89 eV below the conduction-band bottom. That isn't among the levels above, since the state at a charge of +1 misses being stable by 0.38 eV where it comes nearest. In that state, with one unpaired electron and 47% of the atoms' spin on four Zn, its 4 nearest Zn (at first 2.32 Å away) move about 0.1 Å outwards. Stiff modes rule the phonons' mean energy, so the Huang–Rhys factor is a lower bound. In our tests in GaN, this method's emission peaks were 0.15 to 0.9 eV too low.", "With the Fermi level at the valence-band top, the formation energy is 16.90 eV at a charge of −4. By these runs that charge is never stable, and in a larger cell the defect may not keep it.", "With the Fermi level less than 0.52 eV above the valence-band top its energy is below zero, so it would form until it had pushed the Fermi level back.", "The size correction reaches 1.9 eV, so the energy at a charge of −3 is less sure. The charge −1 is stable by only 0.10 eV, which is within this method's error, so it may not be stable at all. HSE06 often makes so wide a gap too narrow, by a few tenths of an eV or, in the widest, by over 2 eV, so levels may lie further from one edge or both than is given, and one just inside the true gap may be missed. The edges' error also passes into the formation energies of charged states, and of those with a shallow or localised carrier."]}, "run_times": {"this_property": ["Our DFT code, r²SCAN single point (10 atoms, 49 k-points): 4 s on 4 vCPUs (Intel Xeon 6975P-C).", "Our DFT code, HSE06 single point with band energies (10 atoms, 25 k-points, bands at 3 k-points): 27 s on 16 vCPUs (AMD EPYC).", "Our DFT code, r²SCAN single point with band energies (10 atoms, 144 k-points, bands at 4 k-points): 11 s on 4 vCPUs (AMD EPYC).", "Our DFT code, r²SCAN DFPT Γ-point phonons, permittivity and Born charges with their ground state (10 atoms, 49 k-points, further k-points of its own for the field's response): 24 s on 16 vCPUs (AMD EPYC).", "pydefect, finite-size charge corrections, 26 runs: 2 to 3 s each on 4 vCPUs, summing to 55 s.", "Its runs, timed or not, include those on the perfect crystal, and any on an element, but not those behind its hull of competing phases."]}}